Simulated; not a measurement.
{"formula": "Au2AgGa", "space_group": "P2_1/c", "property": "Bader charges", "method": {"name": "r²SCAN, with Bader's analysis of the density", "program": "our DFT code", "known_error": "In our tests on over 100 crystals, our DFT code's and VASP's mean charges of an element differed by 0.01 e in the median, and by about 0.3 e at most, in perchlorates, where our DFT code's match a calculation with all the electrons."}, "notes": ["Sites are numbered by element in the order of the structure's list, and are given only where an element's atoms differ by 0.05 e or more.", "A Bader charge is not an oxidation state: in a salt it's usually smaller, and in an alloy it also counts how the atoms share the space.", "Our own script averages the atoms' charges, and gives any maximum of the density on a bond between two like atoms of a non-metal or metalloid to those atoms.", "Electrons between the atoms, as in an electride, count as an atom's unless the density has a maximum there.", "The values leave out spin–orbit coupling."], "values": {"mean_charges_e": {"Au": -0.41, "Ag": 0.18, "Ga": 0.64}, "charges_of_unlike_sites_e": {"Au1": -0.48, "Au2": -0.34}, "mean_basin_volumes_Å3": {"Au": 20.0, "Ag": 15.9, "Ga": 13.4}}, "structure": {"cell": {"a": 9.418, "b": 5.92, "c": 4.969, "beta": 91.38}, "sites": [["Au", "4e", 0.1129, 0.1088, 0.3512], ["Au", "4e", 0.3669, 0.6261, 0.07], ["Ag", "4e", 0.3804, 0.1316, 0.0776], ["Ga", "4e", 0.1421, 0.5825, 0.3694]], "relaxed_in": "r²SCAN", "starting_structure": "a calculated one from the Alexandria database"}, "ground_state": {"method": "r²SCAN", "program": "our DFT code", "energy_above_hull_meV_per_atom": 55, "magnetic_order": "none"}, "run_times": {"this_property": ["Our DFT code, r²SCAN single point with Bader charges (16 atoms, 336 k-points): 32 s on 16 vCPUs (Intel Xeon)."]}}